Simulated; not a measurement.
{"formula": "ZrNi2Sn2", "space_group": "P4/nmm", "property": "electric field gradients and quadrupole couplings", "method": {"name": "r²SCAN", "program": "our DFT code", "known_error": "In our tests on 74 crystals, 83 quadrupole couplings of various elements lay typically 10% from the measured ones, and within 25% four times in five, though small ones can be far off."}, "notes": ["The gradients are for atoms at rest. Vzz is the tensor's principal value of largest size. A coupling is the size of eQVzz/h, for the isotope's tabulated quadrupole moment Q (Stone, IAEA, INDC(NDS)-0833, 2021). A site's number counts its element's sites in the structure's order.", "Spin–orbit coupling is left out, which can move the gradients at and beside Sn. In our tests it moved some heavy elements' by next to nothing, and Bi's in Bi₂Se₃ by over half."], "caution": "Some of these results are doubtful; see the notes after them.", "structure": {"origin_choice": 2, "cell": {"a": 4.171, "c": 10.304}, "sites": [["Zr", "2c", 0.25, 0.25, 0.2232], ["Ni", "2a", 0.75, 0.25, 0], ["Ni", "2c", 0.25, 0.25, 0.637], ["Sn", "2b", 0.75, 0.25, 0.5], ["Sn", "2c", 0.25, 0.25, 0.8692]], "relaxed_in": "r²SCAN", "starting_structure": "a guess, made by putting other elements into a known structure and scaling its cell"}, "values": {"sites": {"Zr": {"Vzz_1e21_V_per_m2": 3.9, "asymmetry": 0.0, "isotope": "91Zr", "quadrupole_coupling_size_MHz": 16.6, "highest_NQR_line_MHz": 4.98}, "Ni1": {"Vzz_1e21_V_per_m2": 0.71, "asymmetry": 0.0, "Vzz_axis": "along c", "isotope": "61Ni", "quadrupole_coupling_size_MHz": 2.77, "highest_NQR_line_MHz": 1.39}, "Ni2": {"Vzz_1e21_V_per_m2": -1.24, "asymmetry": 0.0, "Vzz_axis": "along c (towards a neighbouring Sn)", "isotope": "61Ni", "quadrupole_coupling_size_MHz": 4.87, "highest_NQR_line_MHz": 2.43}, "Sn1": {"Vzz_1e21_V_per_m2": -7.34, "asymmetry": 0.0}, "Sn2": {"Vzz_1e21_V_per_m2": -1.54, "asymmetry": 0.0}}}, "ground_state": {"method": "r²SCAN", "program": "our DFT code", "energy_above_hull_meV_per_atom": 287, "magnetic_order": "none"}, "notes_on_the_results": {"notes": ["By Löwdin's projections, Ni1's d orbitals hold 8.96 electrons, and dxy + dx²−y² − (dxz + dyz)/2 − dz² is +0.06, with z along the axis of Vzz; Ni2's d orbitals hold 8.99 electrons, and dxy + dx²−y² − (dxz + dyz)/2 − dz² is −0.01, with z along the axis of Vzz. These counts move charge from anions to cations, so they compare only between sites with like neighbours, and to about 0.03 electron. A positive imbalance makes Vzz more positive, but uneven p orbitals, which aren't counted, often outweigh it.", "The gradient at Ni1 and Ni2 is less sure than the known error says. In our repeats of gradients over 0.3 × 10²¹ V/m² that passed our other checks, our DFT code's and VASP's sizes differed by over a quarter at 17 of 48 sites of Ni and 12 of 44 of Ir, against 4% of all others.", "At Zr, Sn1 and Sn2, a coarser mesh of k-points may change the gradient by up to a quarter, or by 0.04 × 10²¹ V/m² where it is small."]}, "run_times": {"this_property": ["Our DFT code, r²SCAN single point with electric field gradients (10 atoms, 2,250 k-points): 23 s on 16 vCPUs (AMD EPYC).", "Our DFT code, r²SCAN single point with electric field gradients (10 atoms, 1,024 k-points): 39 s on 4 vCPUs (AMD EPYC).", "Our DFT code, r²SCAN single point (10 atoms, 486 k-points): 32 s on 4 vCPUs (AMD EPYC).", "Together these used 11 vCPU-minutes."]}}